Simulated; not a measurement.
{"formula": "AgSb4", "space_group": "P2_1/c", "property": "Mössbauer parameters", "of": {"nucleus": "121Sb"}, "method": {"name": "r²SCAN+rVV10", "program": "dft", "known_error": "In our tests its isomer shifts missed 16 measured ones by 0.5 mm/s on average, and its quadrupole couplings missed 83 measured ones of various elements, three of them Sb's, by 10% in the median."}, "notes": ["The parameters are for atoms at rest. Velocities are for the γ ray of 37.13 keV. The coupling is eQVzz, for the ground level's tabulated quadrupole moment Q of −543 mb (Stone, IAEA, INDC(NDS)-0833, 2021). A site's number counts its element's sites in the structure's order.", "The isomer shift is against InSb, from the density at the nucleus by a straight line that is fitted to the measured shifts of 16 sites. In our tests that line put InSb itself at +0.47 mm/s, and not at zero. How well it ranks similar crystals hasn't been tested.", "Spin–orbit coupling is left out, which can move the gradients at and beside Sb. In our tests it moved some heavy elements' by next to nothing, and Bi's in Bi₂Se₃ by over half."], "structure": {"cell": {"a": 5.976, "b": 5.999, "c": 8.319, "beta": 99.95}, "sites": [["Ag", "2a", 0, 0, 0], ["Sb", "4e", 0.1979, 0.1916, 0.7478], ["Sb", "4e", 0.3759, 0.6613, 0.0755]], "relaxed_in": "r²SCAN+rVV10", "starting_structure": "a calculated one from the Alexandria database"}, "values": {"sites": {"Sb1": {"isomer_shift_mm_per_s": -1.99, "quadrupole_coupling_mm_per_s": 6.11, "Vzz_1e21_V_per_m2": -13.9, "asymmetry": 0.47, "Vzz_axis": "at 18° to its shortest bond (to Ag)"}, "Sb2": {"isomer_shift_mm_per_s": -2.32, "quadrupole_coupling_mm_per_s": 4.65, "Vzz_1e21_V_per_m2": -10.6, "asymmetry": 0.38, "Vzz_axis": "at 61° to its shortest bond (to Sb)"}}, "mean_isomer_shift_mm_per_s": -2.15}, "ground_state": {"method": "r²SCAN+rVV10", "program": "dft", "energy_above_hull_meV_per_atom": 95, "magnetic_order": "none"}, "notes_on_the_results": {"notes": ["By Löwdin's projections, Sb1's valence shell holds 1.79 s and 3.37 p electrons, of which the p orbital along the axis of Vzz holds 1.31 electrons, and the two across it 1.03 each on average; Sb2's valence shell holds 1.78 s and 3.21 p electrons, of which the p orbital along the axis of Vzz holds 1.19 electrons, and the two across it 1.01 each on average. These counts move charge from anions to cations, so they compare only between sites with like neighbours, and to about 0.03 electron. In our tests such counts followed large changes of a gradient, but not always those of about 10%. In a few test crystals an s electron was worth about −19 mm/s of shift, and a p electron +1."]}, "run_times": {"this_property": ["r²SCAN+rVV10 single point with electric field gradients, 2 runs (10 atoms): 32 s (672 k-points) and 35 s (1,400 k-points) on 16 vCPUs.", "r²SCAN+rVV10 single point (10 atoms, 324 k-points): 43 s on 16 vCPUs (Intel Xeon).", "Together these used 29 vCPU-minutes."]}}